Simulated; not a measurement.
{"formula": "Tl2(SH)Cl", "space_group": "P2_1/m", "property": "relaxed structure and formation energy", "method": {"name": "r²SCAN+rVV10", "program": "our DFT code"}, "notes": ["The values with spin–orbit coupling rest on a further run, with no atom moved. All the others leave it out. In our tests on six compounds, our DFT code and VASP differed by 0.01 eV per atom on average in the coupling's effect on the formation energy.", "The hull is built from a list of measured and predicted phases of these elements, in the same method. Most of those were relaxed by a learned potential and then loosely by DFT, which in a few left the potential's cell as it was.", "Without spin–orbit coupling, which lowers free atoms of Tl, Pb, Bi and Po, the cohesive energy is too high.", "The formation energy leaves out zero-point energy, which matters with so much hydrogen.", "A label such as Tl1 counts that element's sites, in the structure's order.", "The formation energy is relative to hcp Tl, H₂ molecules, orthorhombic S₈ and Cl₂ molecules.", "Our list of phases has no other structure of this formula, so none was compared.", "Without spin–orbit coupling, the gap in r²SCAN+rVV10 of a halide of Tl or Pb is typically about 10% too narrow.", "With spin–orbit coupling a gap in r²SCAN+rVV10 is usually too narrow, so it needn't be nearer the real one than the gap without."], "caution": "Some of these results are doubtful; see the notes after them.", "values": {"formation_energy_eV_per_atom": -0.646, "energy_above_hull_meV_per_atom": 22, "cohesive_energy_eV_per_atom": 2.93, "band_gap_eV": 2.07, "gap_is_direct": true, "least_direct_gap_eV": 2.07, "density_g_per_cm3": 6.41, "volume_Å3_per_atom": 24.72, "magnetic_order": "none", "formation_energy_with_spin_orbit_eV_per_atom": -0.584, "band_gap_with_spin_orbit_eV": 1.84, "least_direct_gap_with_spin_orbit_eV": 1.88, "dimensions_of_bonding": 3, "is_polar": false, "nearest_neighbours_Å": {"H–S": 1.35, "Tl–Cl": 2.93, "Tl–S": 3.09}, "neighbours": {"Tl1": "3 S (1 at 3.09 and 2 at 3.10 Å), 3 Cl (2 at 3.27 and 1 at 3.48 Å) and 2 Tl at 3.41 Å", "Tl2": "3 Cl (1 at 2.93 and 2 at 3.27 Å) and 2 S at 3.18 Å [TlCl₃S₂ square pyramid; 1 more Cl at 3.86 Å]", "H": "1 S at 1.35 Å, facing 2 Cl at 3.14 Å (S–H···Cl 127°, beyond van der Waals contact)", "S": "1 H at 1.35 Å and 5 Tl (1 at 3.09, 2 at 3.10 and 2 at 3.18 Å)", "Cl": "6 Tl (1 at 2.93, 4 at 3.27 and 1 at 3.48 Å)"}, "lowest_mixture_of_other_formulas": [{"formula": "Tl6SCl4", "space_group": "P4/mnc", "share_of_atoms": 0.55, "formation_energy_eV_per_atom": -1.001, "structure_is_from": "the Materials Project"}, {"formula": "TlSH", "space_group": "Pbcm", "share_of_atoms": 0.3, "formation_energy_eV_per_atom": -0.302, "structure_is_from": "OQMD"}, {"formula": "H2S", "space_group": "Pbcm", "share_of_atoms": 0.15, "formation_energy_eV_per_atom": -0.175, "structure_is_from": "the Materials Project"}], "energy_above_that_mixture_meV_per_atom": 22}, "structure": {"cell": {"a": 6.624, "b": 4.629, "c": 8.674, "beta": 111.68}, "sites": [["Tl", "2e", 0.1593, 0.25, -0.0452], ["Tl", "2e", 0.6764, 0.25, 0.4131], ["H", "2e", 0.6556, 0.25, 0.7365], ["S", "2e", 0.5517, 0.25, 0.8441], ["Cl", "2e", 0.0603, 0.25, 0.3222]], "relaxed_in": "r²SCAN+rVV10", "before_relaxation": {"source": "a calculated one from the Alexandria database", "space_group": "P2_1/m", "cell": {"a": 8.03, "b": 4.61, "c": 8.704, "beta": 112.24}, "sites": [["Tl", "2e", 0.234, 0.25, 0.0224], ["Tl", "2e", 0.7616, 0.25, 0.435], ["H", "2e", 0.5734, 0.25, 0.6685], ["S", "2e", 0.491, 0.25, 0.7783], ["Cl", "2e", 0.0133, 0.25, 0.2539]]}}, "notes_on_the_results": {"notes": ["DFT reaches this structure both by itself and after a learned potential has taken the relaxation's first steps. No distortion of lower symmetry was looked for, except any that an order of spins or orbitals brings, so the crystal may be unstable against one.", "The crystal's relaxation moved far from the starting structure.", "Through its 3 S and 3 Cl, Tl1 shares edges with 10 Tl, and corners with 7 Tl (Tl–Cl/S–Tl 114 to 174°). Through its 2 S and 3 Cl, Tl2 shares edges with 8 Tl, and corners with 7 Tl (Tl–Cl/S–Tl 114 to 174°).", "No moments survive from a start with parallel spins.", "The band gap is direct, at a point near k = (0.49, 0.41, −0.5). Here k is in the reciprocal axes of the conventional cell."], "on_the_method": {"known_error": "On compounds with a large volume per atom in our tests, it missed measured formation enthalpies by 0.06 eV per atom and volumes by 1.7% on average. Its competing phases and elements may have used any of our builds. Put on one zero, their energies agreed within 0.13 meV per atom in nine of ten, but about one magnetic run in fifty ended in another state."}}, "run_times": {"relaxation_and_ground_state": ["The learned potential PET-MAD, first guess at the structure, which DFT may not use (10 atoms): 14 s on 4 vCPUs (AMD EPYC).", "Our DFT code, r²SCAN+rVV10 single point, 3 runs (10 atoms): from 8 s (36 k-points) to 14 s (32 k-points, spin-polarised) on 4 vCPUs (Intel Xeon), summing to 31 s.", "Our DFT code, r²SCAN+rVV10 relaxation, 3 runs (10 atoms): from 11 s (168 k-points, 2 steps) to 15 s (36 k-points, 5 steps) on 16 vCPUs (Intel Xeon), summing to 41 s.", "Our DFT code, r²SCAN+rVV10 relaxation (10 atoms, 24 k-points, 9 steps): 34 s on 4 vCPUs (Intel Xeon).", "Our DFT code, r²SCAN+rVV10 single point with band energies (10 atoms, 36 k-points, bands at 89 k-points): 3 s on 16 vCPUs (AMD EPYC).", "Our DFT code, r²SCAN+rVV10 single point with band energies, 2 runs (10 atoms, 36 k-points): 12 s (bands at 45 k-points) and 13 s (bands at 47 k-points) on 4 vCPUs (Intel Xeon).", "Our DFT code, r²SCAN+rVV10+SOC single point with band energies, 2 runs (10 atoms, 36 k-points): 11 s (bands at 15 k-points) and 12 s (with a search for the band edges over many further k-points) on 16 vCPUs (Intel Xeon).", "Together these used 25 vCPU-minutes."]}}